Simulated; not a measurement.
{"formula": "GaSb", "space_group": "F-43m", "property": "shifts of the vibrations at Γ with pressure", "method": {"name": "harmonic modes at Γ, from force constants by displacements in r²SCAN+rVV10, in cells with 2% less and more volume, with the shape and atoms relaxed", "program": "The DFT code, with our own scripts for the modes and their slopes", "known_error": "In our tests on 14 insulators without moments, half of 62 measured slopes, all under 10 cm⁻¹ per GPa, were met within 0.4, and nine in ten within 1.1."}, "notes": ["A Grüneisen parameter is −d ln ν/d ln V, and a slope is that times the frequency over the bulk modulus, both at zero pressure and 0 K.", "Polar modes are taken at their transverse frequencies.", "In our tests, two codes' Grüneisen parameters differed by up to 0.15 for lines above 170 cm⁻¹, and mostly by up to 0.4 for those from 90 to 150, and none under 90 was compared.", "The values leave out spin–orbit coupling.", "The remaining notes are on the crystal's structure and ground state.", "Without spin–orbit coupling, a narrow gap in r²SCAN+rVV10 of a compound of Sb, Te, Hg or Tl can be too wide as well as too narrow.", "With spin–orbit coupling a gap in r²SCAN+rVV10 is usually too narrow, so it needn't be nearer the real one than the gap without."], "structure": {"cell": {"a": 6.104}, "sites": [["Ga", "4a", 0, 0, 0], ["Sb", "4c", 0.25, 0.25, 0.25]], "relaxed_in": "r²SCAN+rVV10", "starting_structure": "a calculated one from the Materials Project"}, "values": {"highest_mode_slope_cm-1_per_GPa": 4.9, "highest_mode_gruneisen_parameter": 1.21, "least_gruneisen_parameter_of_modes_from_50_cm-1": 1.21, "modes": [{"frequency_cm-1": 227, "symmetry": "T2", "allowed_in": "Raman and infrared", "gruneisen_parameter": 1.21, "slope_cm-1_per_GPa": 4.9, "kinetic_energy_and_motion": "Ga 64%, Sb 36%"}], "bulk_modulus_GPa": 56}, "measured": ["The measured highest Raman-active phonon that isn't an LO mode is 226 cm⁻¹, by Raman scattering, on a bulk sample (quoted by arXiv:cond-mat/0204031, 2002).", "A measured frequency includes anharmonicity, which a harmonic one leaves out, and a mode that the measurement doesn't see can lie higher.", "Measured: bulk modulus 56.4 GPa.", "Measured: bulk modulus 56 GPa (zincblende)."], "ground_state": {"method": "r²SCAN+rVV10", "program": "dft", "energy_above_hull_meV_per_atom": 0, "magnetic_order": "none"}, "notes_on_the_results": {"notes": ["A separate calculation of its harmonic spectrum, by frozen waves, found no imaginary mode at its own wavevectors."]}, "run_times": {"this_property": ["r²SCAN+rVV10 relaxation in a fixed cell, 3 runs (2 atoms, 9×9×9 k-mesh, 1 step): 4 to 11 s each on 4 vCPUs (Intel Xeon), summing to 25 s.", "r²SCAN+rVV10 finite-difference Γ-point phonons with their ground state, 3 runs (2 atoms, 9×9×9 k-mesh): 13 to 46 s each on 4 vCPUs, summing to 1.8 min.", "Together these used 8.7 vCPU-minutes."]}}